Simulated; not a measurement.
{"conductor": "Rh (fcc)", "boundary": "Σ3 (112)[1-10] symmetric tilt boundary", "disorientation_deg": 60.0, "guest": "Ti", "series": ["The resistance that guests add to the Σ3 (112)[1-10] symmetric tilt boundary of Rh (fcc)", "The resistance that Ti adds to conductors' grain boundaries"], "method": "Landauer transmission at zero bias between two semi-infinite perfect crystals, from plane-wave PAW DFT in our DFT code, in r²SCAN, PBEsol and LAK (the meta-GGA of Lebeda, Aschebrock and Kümmel), all on one structure. The junction's potential comes from a slab of 62 atoms, with about 15 Å or more of each crystal, k-points that span 38 Å or more, a Gaussian smearing of 0.1 eV and no search for lower electronic states. Each crystal's potential comes from a bulk run of its own. The plane waves fade out smoothly around 450 eV in r²SCAN, 360 eV in PBEsol and 570 eV in LAK. The conductance per area, G, is averaged over the electrons' energies at 300 K, with the atoms at rest, and is summed over 968 inequivalent k-points in r²SCAN, which the program refined. With G₁ and G₂ the perfect crystals' ballistic conductances, the specific resistance is 1/G − (1/G₁ + 1/G₂)/2, a formula that takes the arriving electrons' directions to be randomised. 1 fΩ m² is 10⁻¹⁵ Ω m². Those sizes and methods are of the cell with 5.65 guests per nm². The clean boundary has the same cutoffs, in its own repeat.", "structure_found_by": "The clean boundary is flat, ordered and at 0 K. 2,551 trials on interatomic potentials, ranked by the learned potential PET-MAD, proposed its forms. r²SCAN relaxed the best in a periodic bicrystal, whose boundaries are about 13 Å apart, and this is the lowest that ended soundly, or the simplest that ties with it. It was then set between two perfect crystals at r²SCAN's lattice, which were held at the offset of that bicrystal's grains, and r²SCAN relaxed the 19 Å between them again, in a slab with about 7 Å or more of each. At 1.41 guests per nm², a learned potential proposed the guest's sites, r²SCAN relaxed 6 of them, and the lowest sound one was taken. Each denser cell starts from that site in a smaller repeat, with no new search, so it needn't be the lowest form at its coverage, and whether it would form wasn't calculated. Every cell was relaxed as a bicrystal with guests at one of its two boundaries, whose grains could part and slide, and then between perfect crystals as the clean one was. The guests are an ordered array, and not a random one. The dilute guest had no moment over 0.1 μB, so no cell has spin.", "tests": "On 15 ordered grain boundaries in 11 conductors, 25 Å of each crystal in the slab changed the resistance by at most 0.5%. Relaxing a region about 10 Å thicker around each of those boundaries changed its resistance by at most 2%. As a second code, SIESTA with TBtrans repeated 200 of our smaller ordered boundaries in PBEsol, on the same structures and by the same formula. Of those, 95 had a guest, and 183 were drawn at random. It gave no result on 2 more. Our DFT code's whole resistance differed from SIESTA's by a median 1.3%, and by at most 20%. In seven null tests, in which the guest was the host's own atom in a shaken supercell, the resistance came within 1.5% of the clean boundary's, and our margin for a real change is twice that. Without the refined run, what the guests add in the main method moved by a median 0.2% of the clean boundary's resistance, and by at most 3%, in 51 cells of 19 cases. A null test at copper's coherent twin was then 3.6% off, so without that run the margin is 7% at a boundary that reflects under a tenth.", "lab_check": "We found no usable measurement of what a known amount of an impurity adds to a boundary's resistance. On elemental metals' clean boundaries this method missed its lab check, as in earlier studies, since real polycrystals resisted up to several times as much.", "the_dilute_site": {"about": "In r²SCAN, PBEsol and RPBE, on r²SCAN's structures, scaled to each method's lattice, at a fixed length and at 0 K. A negative energy favours the boundary over the guest's lowest site in the bulk. In 20 tests, twice the area moved such an energy by about 0.04 eV on average (3 to 6% of the mean size), and by 0.2 eV at most. The lab check above isn't of these energies.", "sort": "in place of Rh", "distance_from_the_boundary's_plane_A": 4.28, "segregation_energy_eV": {"r²SCAN": -0.1, "PBEsol": -0.09, "RPBE": -0.09}}, "by_coverage": [{"guests_per_nm2": 1.41, "guests'_spacing_along_their_rows_and_between_those_A": [8.5, 8.3], "doubts": ["Some of these results are doubtful; see the notes after them."], "results": {"r²SCAN": {"specific_resistance_fOhm_m2": 0.412, "conductance_per_fOhm_m2": 1.185, "perfect_crystal's_ballistic_conductance_per_fOhm_m2": 2.31, "percent_of_channels_reflected": 48.8, "program's_estimate_of_the_k_sum's_error_in_the_conductance_percent": 0.8}, "PBEsol": {"specific_resistance_fOhm_m2": 0.429, "conductance_per_fOhm_m2": 1.157, "perfect_crystal's_ballistic_conductance_per_fOhm_m2": 2.29, "percent_of_channels_reflected": 49.6, "program's_estimate_of_the_k_sum's_error_in_the_conductance_percent": 0.8}, "LAK": {"specific_resistance_fOhm_m2": 0.391, "conductance_per_fOhm_m2": 1.22, "perfect_crystal's_ballistic_conductance_per_fOhm_m2": 2.33, "percent_of_channels_reflected": 47.8, "program's_estimate_of_the_k_sum's_error_in_the_conductance_percent": 0.8}}, "clean_boundary's_specific_resistance_fOhm_m2": {"r²SCAN": 0.368, "PBEsol": 0.385, "LAK": 0.347}, "added_resistance_fOhm_m2": {"r²SCAN": 0.044, "PBEsol": 0.043, "LAK": 0.044}, "added_as_percent_of_the_clean": {"r²SCAN": 12, "PBEsol": 11, "LAK": 13}, "agreement": "All 3 methods with a value have it raise the resistance, by 11% to 13%.", "in_r²SCAN": {"guest's_neighbours_within_1.25_times_its_shortest_bonds_A": {"Rh": [2.63, 2.63, 2.63, 2.67, 2.67, 2.68, 2.68, 2.71, 2.71, 2.73, 2.73, 2.73]}, "widening_over_the_clean_boundary_A": 0.01, "grains'_slide_from_the_start_A": 0.01, "largest_change_in_a_distance_under_3.5_A_from_the_start_A": 0.01, "guest's_Bader_charge_e": 1.56}, "notes_on_the_results": {"doubts": ["In r²SCAN and PBEsol and LAK this cell or the clean one lacks the second, refined self-consistent run, so their difference is less sure."]}}, {"guests_per_nm2": 2.83, "guests'_spacing_along_their_rows_and_between_those_A": [5.4, 6.6], "doubts": ["Some of these results are doubtful; see the notes after them."], "results": {"r²SCAN": {"specific_resistance_fOhm_m2": 0.456, "conductance_per_fOhm_m2": 1.125, "perfect_crystal's_ballistic_conductance_per_fOhm_m2": 2.31, "percent_of_channels_reflected": 51.3, "program's_estimate_of_the_k_sum's_error_in_the_conductance_percent": 0.7}, "PBEsol": {"specific_resistance_fOhm_m2": 0.472, "conductance_per_fOhm_m2": 1.103, "perfect_crystal's_ballistic_conductance_per_fOhm_m2": 2.3, "percent_of_channels_reflected": 52.1, "program's_estimate_of_the_k_sum's_error_in_the_conductance_percent": 0.8}, "LAK": {"specific_resistance_fOhm_m2": 0.438, "conductance_per_fOhm_m2": 1.154, "perfect_crystal's_ballistic_conductance_per_fOhm_m2": 2.33, "percent_of_channels_reflected": 50.5, "program's_estimate_of_the_k_sum's_error_in_the_conductance_percent": 0.7}}, "clean_boundary's_specific_resistance_fOhm_m2": {"r²SCAN": 0.368, "PBEsol": 0.385, "LAK": 0.347}, "added_resistance_fOhm_m2": {"r²SCAN": 0.089, "PBEsol": 0.087, "LAK": 0.09}, "added_as_percent_of_the_clean": {"r²SCAN": 24, "PBEsol": 23, "LAK": 26}, "agreement": "All 3 methods with a value have it raise the resistance, by 23% to 26%.", "in_r²SCAN": {"guest's_neighbours_within_1.25_times_its_shortest_bonds_A": {"Rh": [2.6, 2.63, 2.63, 2.69, 2.69, 2.69, 2.69, 2.69, 2.72, 2.72, 2.73, 2.73]}, "widening_over_the_clean_boundary_A": 0.02, "grains'_slide_from_the_start_A": 0.05, "largest_change_in_a_distance_under_3.5_A_from_the_start_A": 0.06, "guest's_Bader_charge_e": 1.56}, "notes_on_the_results": {"doubts": ["In r²SCAN and PBEsol and LAK this cell or the clean one lacks the second, refined self-consistent run, so their difference is less sure."]}}, {"guests_per_nm2": 5.65, "guests'_spacing_along_their_rows_and_between_those_A": [2.7, 6.6], "doubts": ["Some of these results are doubtful; see the notes after them."], "results": {"r²SCAN": {"specific_resistance_fOhm_m2": 0.572, "conductance_per_fOhm_m2": 0.9962, "perfect_crystal's_ballistic_conductance_per_fOhm_m2": 2.31, "percent_of_channels_reflected": 56.9, "program's_estimate_of_the_k_sum's_error_in_the_conductance_percent": 0.7}, "PBEsol": {"specific_resistance_fOhm_m2": 0.577, "conductance_per_fOhm_m2": 0.9875, "perfect_crystal's_ballistic_conductance_per_fOhm_m2": 2.3, "percent_of_channels_reflected": 57.0, "program's_estimate_of_the_k_sum's_error_in_the_conductance_percent": 0.7}, "LAK": {"specific_resistance_fOhm_m2": 0.564, "conductance_per_fOhm_m2": 1.008, "perfect_crystal's_ballistic_conductance_per_fOhm_m2": 2.33, "percent_of_channels_reflected": 56.8, "program's_estimate_of_the_k_sum's_error_in_the_conductance_percent": 0.6}}, "clean_boundary's_specific_resistance_fOhm_m2": {"r²SCAN": 0.368, "PBEsol": 0.385, "LAK": 0.347}, "added_resistance_fOhm_m2": {"r²SCAN": 0.204, "PBEsol": 0.192, "LAK": 0.216}, "added_as_percent_of_the_clean": {"r²SCAN": 56, "PBEsol": 50, "LAK": 62}, "agreement": "All 3 methods with a value have it raise the resistance, by 50% to 62%.", "in_r²SCAN": {"guest's_neighbours_within_1.25_times_its_shortest_bonds_A": {"Rh": [2.61, 2.61, 2.62, 2.67, 2.67, 2.68, 2.68, 2.71, 2.71, 2.71], "Ti": [2.69, 2.69]}, "widening_over_the_clean_boundary_A": 0.03, "grains'_slide_from_the_start_A": 0.05, "largest_change_in_a_distance_under_3.5_A_from_the_start_A": 0.08, "guest's_Bader_charge_e": 1.44}, "notes_on_the_results": {"doubts": ["In r²SCAN and PBEsol and LAK this cell or the clean one lacks the second, refined self-consistent run, so their difference is less sure.", "In the transmission's longer slab r²SCAN leaves a force of 0.11 eV/Å on a relaxed atom."]}}], "the_boundary": {"about": "In r²SCAN, for the clean boundary in the periodic bicrystal. A bond joins atoms within 3.24 Å. An atom is disturbed if its neighbours lie, as a root mean square, over a tenth of the shortest bond from their places in either grain.", "lattice_constants_A": [3.801, 3.801, 3.801], "energy_J_m2": 0.969, "excess_volume_A3_per_A2": 0.21, "repeat's_area_A2": 17.7, "the_boundary's_plane_is": "a glide plane", "disturbed_atoms_per_nm2": 33.9, "net_bonds_missing_per_nm2": 22.6, "shortest_distances_A": {"bicrystal": {"Rh–Rh": 2.59}, "bulk": {"Rh–Rh": 2.69}}}, "structure_at_5.65_guests_per_nm2": {"guest's_place_among_the_atoms_between_counted_from_0": 6, "repeat_in_the_plane_A": [[2.6874, 0.0, 0.0], [0.0, 6.5829, 0.0]], "lower_crystal": {"fills_the_heights_below_A": 3.223, "vectors_A": [[-2.6874, 0.0, 0.0], [0.0, -6.5829, 0.0], [1.3437, -2.1943, 0.7758]], "atoms_A": [["Rh", 2.014, 6.042, 5.938]]}, "atoms_between_A": [["Rh", 0.67, 6.045, 3.592], ["Rh", 2.014, 3.849, 4.381], ["Rh", 0.67, 1.623, 5.174], ["Rh", 2.014, 6.042, 5.987], ["Rh", 0.67, 3.892, 6.701], ["Rh", 2.014, 1.633, 7.502], ["Ti", 0.67, 6.05, 8.34], ["Rh", 2.014, 3.904, 8.979], ["Rh", 0.67, 1.633, 9.823], ["Rh", 2.014, 6.107, 10.642], ["Rh", 0.67, 3.88, 11.285], ["Rh", 2.014, 1.751, 12.109], ["Rh", 2.014, 4.948, 13.202], ["Rh", 0.67, 0.512, 13.959], ["Rh", 2.014, 2.726, 14.642], ["Rh", 0.67, 4.904, 15.469], ["Rh", 2.014, 0.529, 16.266], ["Rh", 0.67, 2.713, 16.996], ["Rh", 2.014, 4.901, 17.796], ["Rh", 0.67, 0.508, 18.569], ["Rh", 2.014, 2.705, 19.32], ["Rh", 0.67, 4.897, 20.119], ["Rh", 2.014, 0.509, 20.894], ["Rh", 0.67, 2.702, 21.652]], "upper_crystal": {"fills_the_heights_above_A": 22.052, "vectors_A": [[2.6874, 0.0, 0.0], [0.0, 6.5829, 0.0], [-1.3437, 2.1943, 0.7758]], "atoms_A": [["Rh", 0.67, 0.509, 18.56]]}}, "run_times": ["r²SCAN relaxation between two leads, in our DFT code, 2 runs (42 atoms): 49 to 145 s each on 16 vCPUs (AMD EPYC, AMD EPYC 9755).", "r²SCAN relaxation of a bicrystal and its third vector, in our DFT code (128 atoms): 16 s on one H100.", "r²SCAN relaxation of a bicrystal and its third vector, in our DFT code (128 atoms): 56 s on 32 vCPUs (Intel Xeon).", "r²SCAN relaxation between two leads, in our DFT code, 2 runs (84 to 168 atoms): 13 to 18 s each on one H100.", "r²SCAN transmission in our DFT code, 2 runs (124 to 248 atoms): 108 to 177 s each on one H100.", "PBEsol transmission in our DFT code, 2 runs (124 to 248 atoms): 100 to 168 s each on one H100.", "LAK transmission in our DFT code, 2 runs (124 to 248 atoms): 131 to 265 s each on one H100.", "r²SCAN transmission in our DFT code, 2 runs (62 atoms): 545 to 1,225 s each on 16 vCPUs (AMD EPYC 9755, Intel Xeon 6975P-C).", "PBEsol transmission in our DFT code, 2 runs (62 atoms): 543 to 1,098 s each on 16 vCPUs (AMD EPYC 9755, Intel Xeon 6975P-C).", "LAK transmission in our DFT code, 2 runs (62 atoms): 691 to 877 s each on 16 vCPUs (AMD EPYC, Intel Xeon 6975P-C).", "r²SCAN relaxation of a bicrystal and its third vector, in our DFT code, 4 runs (32 to 64 atoms): 22 to 117 s each on 16 vCPUs (AMD EPYC 9755, Intel Xeon 6975P-C)."]}